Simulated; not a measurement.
{"material": "amorphous Al₅₁Hf₂₆Y₂₃ oxide", "family": "amorphous high-κ oxides", "design": {"base": "Al", "second": "Y", "second_percent": 23, "third": "Hf", "third_percent": 26, "fourth": null, "fourth_percent": 0, "nitrogen": 0}, "nominal_atomic_percent": {"Al": 19.39, "Hf": 9.89, "O": 61.98, "Y": 8.75}, "method": "One cell of this glass, which learned potentials quenched from the melt and DFT then relaxed. One cell's values scatter about the glass's. Springs kept the hot anions from pairing. So fast a quench leaves more disorder than a real glass has, and the composition may really crystallise or unmix. VASP then calculated the cells in r²SCAN+rVV10 at one k-point, without spin. A cell counts as relaxed if no force is over 0.15 eV/Å. A learned potential proposes how the ions follow a strain or a field, and directions in which it slides are pinned. That can leave one cell's modulus a fifth too high. The moduli are Voigt's averages, an upper bound. Neighbours are counted within 1.32 times the cation's usual distance to its three nearest anions, and their means are over the cations. The mean bond length averages each kind of bond's median. The formation energy is from the elements' crystals and molecules, whose runs had their own cutoff and k-meshes, with no correction. The electrons' responses are plain r²SCAN's. The spectrum is of independent electrons on a finer mesh, with the empty bands raised by HSE06's shift. Tauc's line is fitted where α is 30,000 to 200,000 per cm, and no gap is given where it ends well below the cells' lowest transitions. The index is at 633 nm, from ε∞ in a finite field, with that spectrum's dispersion.", "check_against_measurements": {"summary": "Against measurements on dense films and bulk glasses of oxides and oxynitrides, this method's mean error, and its root-mean-square error in a change, were: density 1% low and 5% (45 cases); Young's modulus 18% low and 21% (29 cases); index 1% high and 3% (34 cases); dielectric constant κ 3% low and 37% (76 cases); Tauc gap 13% low and 23% (31 cases, and 1 with no value). Over amorphous materials of all sorts, they were 1% high and 2% for 50 bond lengths, and 1% high and 13% for 53 coordination numbers. No formation energy or thermal conductivity was compared.", "properties": {"density": {"bar": "met", "least_change_taken_as_resolved": "12%"}, "Young's modulus": {"bar": "missed, with an error in a change of 21% (23% among films), against a bar of 11% and 64% for predicting no change", "least_change_taken_as_resolved": "26%"}, "refractive index": {"bar": "missed, with an error in a change of 4.1% among films, against a bar of 3.5% and 19% for predicting no change", "least_change_taken_as_resolved": "7%"}, "dielectric constant κ": {"bar": "missed, with an error in a change of 37% (45% among films), against a bar of 15% and 90% for predicting no change", "least_change_taken_as_resolved": "57%"}, "Tauc gap": {"bar": "missed, with an error in a change of 23%, against a bar of 9% and 39% for predicting no change", "least_change_taken_as_resolved": "26%"}, "mean bond length": {"bar": "missed, with an error in a change of 2.7% among films, against a bar of 2% and 22% for predicting no change", "least_change_taken_as_resolved": "4%"}, "mean coordination number": {"bar": "missed, with an error in a change of 13% (15% among films), against a bar of 10% and 69% for predicting no change", "least_change_taken_as_resolved": "17%"}}}, "atoms_in_the_cell": {"Al": 19, "Hf": 10, "O": 62, "Y": 9}, "density_g_per_cm3": 5.715, "youngs_modulus_gpa": 128.379, "mean_coordination": 5.658, "mean_bond_length_angstrom": 2.053, "formation_energy_ev_per_atom": -3.513, "static_dielectric_constant": 14.18, "refractive_index": 1.888, "tauc_gap_ev": 5.658, "bulk_modulus_gpa": 104.843, "shear_modulus_gpa": 49.532, "electronic_dielectric_constant": 3.483, "hse06_gap_between_levels_at_gamma_ev": 5.569, "failures": [], "structure_from_the_learned_potential": {"cubic_cell_side_angstrom": 10.598, "positions_angstrom": {"Al": [[3.425, 7.562, 0.467], [6.958, 0.078, 2.51], [3.666, 9.484, 8.249], [9.873, 0.192, 0.613], [4.624, 0.233, 0.425], [2.944, 4.51, 2.264], [9.087, 8.311, 6.331], [4.816, 4.211, 9.555], [8.115, 4.667, 7.326], [3.491, 6.274, 4.806], [5.859, 5.61, 1.731], [1.205, 7.742, 5.935], [7.638, 9.019, 4.22], [5.881, 8.259, 1.117], [9.437, 2.937, 3.593], [2.309, 9.947, 1.61], [2.145, 4.912, 10.054], [1.343, 6.974, 2.753], [7.589, 5.549, 10.057]], "Hf": [[3.241, 6.765, 8.108], [5.318, 1.298, 7.901], [8.755, 6.11, 4.184], [2.135, 1.883, 9.624], [2.146, 1.94, 4.073], [10.241, 4.701, 0.904], [9.694, 2.4, 8.973], [0.806, 0.152, 7.298], [7.965, 9.886, 9.024], [3.837, 3.437, 6.368]], "O": [[10.566, 1.682, 4.011], [1.97, 3.321, 5.643], [5.832, 2.625, 6.396], [10.28, 6.234, 2.471], [0.81, 2.213, 7.882], [7.815, 2.464, 4.063], [9.615, 5.452, 7.796], [6.131, 4.632, 0.215], [2.885, 8.285, 9.49], [0.531, 10.094, 1.673], [0.692, 3.736, 10.02], [5.878, 0.981, 1.46], [8.667, 0.102, 2.005], [9.066, 8.192, 3.437], [0.133, 8.723, 7.084], [2.538, 5.825, 3.429], [0.301, 1.289, 10.311], [4.876, 7.916, 7.913], [8.984, 9.839, 5.36], [3.478, 2.291, 7.958], [8.615, 3.938, 10.06], [10.138, 6.883, 5.633], [1.987, 3.102, 2.54], [4.715, 4.377, 2.435], [4.516, 7.656, 4.953], [1.548, 0.24, 5.484], [3.278, 3.531, 10.252], [4.776, 10.539, 9.329], [6.949, 0.191, 7.555], [4.66, 5.086, 5.351], [2.649, 0.042, 3.221], [4.312, 9.227, 1.048], [2.209, 6.184, 6.135], [2.196, 0.036, 8.639], [4.725, 6.949, 1.59], [1.443, 5.922, 8.723], [9.865, 4.413, 4.501], [2.572, 8.542, 6.869], [8.355, 8.188, 7.949], [7.528, 5.122, 5.707], [7.58, 7.689, 5.376], [7.019, 6.808, 0.711], [1.427, 8.175, 4.212], [6.746, 10.576, 4.274], [8.672, 2.996, 7.26], [9.643, 9.236, 10.191], [1.713, 5.361, 1.123], [7.157, 5.453, 3.024], [2.087, 8.064, 1.552], [4.276, 4.906, 7.905], [6.984, 5.518, 8.393], [6.912, 9.214, 10.566], [9.232, 3.35, 1.9], [4.064, 2.39, 4.554], [9.318, 6.28, 10.544], [3.67, 5.987, 10.06], [4.291, 10.49, 6.825], [5.771, 2.632, 9.414], [9.485, 0.508, 7.847], [6.779, 8.847, 2.536], [2.93, 0.743, 0.577], [8.406, 1.117, 10.111]], "Y": [[3.577, 9.613, 5.045], [7.976, 1.217, 5.937], [0.445, 4.683, 6.358], [7.166, 2.609, 0.545], [8.741, 8.09, 1.302], [10.297, 7.29, 8.868], [6.021, 6.688, 6.555], [6.05, 3.724, 4.243], [0.031, 10.065, 3.775]]}}, "structure_relaxed_by_dft": {"cubic_cell_side_angstrom": 10.592, "positions_angstrom": {"Al": [[3.417, 7.556, 0.467], [6.952, 0.095, 2.526], [3.655, 9.483, 8.252], [9.859, 0.203, 0.605], [4.62, 0.252, 0.433], [2.937, 4.506, 2.26], [9.091, 8.301, 6.317], [4.824, 4.216, 9.552], [8.096, 4.643, 7.323], [3.496, 6.272, 4.805], [5.857, 5.611, 1.735], [1.212, 7.736, 5.933], [7.637, 9.001, 4.206], [5.878, 8.263, 1.112], [9.428, 2.927, 3.584], [2.307, 9.94, 1.598], [2.148, 4.913, 10.046], [1.346, 6.964, 2.757], [7.588, 5.548, 10.059]], "Hf": [[3.245, 6.766, 8.101], [5.314, 1.305, 7.899], [8.749, 6.098, 4.184], [2.135, 1.896, 9.614], [2.139, 1.94, 4.066], [10.249, 4.704, 0.914], [9.679, 2.408, 8.974], [0.805, 0.167, 7.29], [7.964, 9.884, 9.005], [3.835, 3.439, 6.359]], "O": [[10.549, 1.674, 4.027], [1.969, 3.319, 5.63], [5.814, 2.624, 6.385], [10.285, 6.202, 2.483], [0.804, 2.223, 7.872], [7.794, 2.441, 4.015], [9.604, 5.408, 7.804], [6.127, 4.631, 0.223], [2.879, 8.282, 9.489], [0.525, 10.087, 1.658], [0.701, 3.735, 10.012], [5.873, 0.991, 1.471], [8.657, 0.099, 2.004], [9.063, 8.165, 3.424], [0.14, 8.728, 7.07], [2.543, 5.819, 3.429], [0.295, 1.292, 10.291], [4.881, 7.918, 7.92], [8.984, 9.821, 5.346], [3.477, 2.301, 7.957], [8.611, 3.945, 10.07], [10.136, 6.872, 5.644], [1.956, 3.113, 2.533], [4.708, 4.377, 2.433], [4.519, 7.657, 4.969], [1.554, 0.249, 5.476], [3.284, 3.535, 10.25], [4.77, 10.541, 9.33], [6.946, 0.2, 7.541], [4.661, 5.084, 5.35], [2.632, 0.046, 3.211], [4.304, 9.232, 1.049], [2.218, 6.182, 6.131], [2.193, 0.042, 8.634], [4.722, 6.952, 1.584], [1.443, 5.921, 8.719], [9.85, 4.391, 4.506], [2.575, 8.532, 6.873], [8.349, 8.181, 7.929], [7.525, 5.109, 5.705], [7.59, 7.672, 5.364], [7.018, 6.802, 0.719], [1.424, 8.165, 4.209], [6.737, 10.551, 4.29], [8.635, 2.97, 7.268], [9.638, 9.241, 10.166], [1.715, 5.37, 1.12], [7.162, 5.436, 3.018], [2.081, 8.058, 1.555], [4.277, 4.907, 7.903], [6.975, 5.503, 8.394], [6.909, 9.204, 10.547], [9.25, 3.33, 1.888], [4.058, 2.383, 4.542], [9.319, 6.287, 10.536], [3.672, 5.986, 10.052], [4.284, 10.493, 6.829], [5.769, 2.624, 9.426], [9.477, 0.503, 7.846], [6.772, 8.851, 2.535], [2.923, 0.754, 0.577], [8.397, 1.119, 10.115]], "Y": [[3.595, 9.622, 5.041], [7.977, 1.208, 5.917], [0.447, 4.666, 6.362], [7.167, 2.616, 0.575], [8.737, 8.099, 1.286], [10.285, 7.284, 8.853], [6.033, 6.689, 6.563], [6.035, 3.707, 4.236], [0.045, 10.055, 3.768]]}}, "run_times": ["melt and quench on the learned potential PET-MAD-S 1.6 (with VASP's single points, to correct its pressure), 6 runs (97 to 100 atoms): 6,262 to 12,706 s each on 4 vCPUs (AMD EPYC).", "r²SCAN+rVV10 relaxation in VASP, 6 runs (97 to 100 atoms): 306 to 577 s each on 16 vCPUs (AMD EPYC, Intel Xeon).", "r²SCAN response to a field in VASP, 4 runs (100 atoms): 783 to 2,459 s each on 16 vCPUs (AMD EPYC, Intel Xeon).", "r²SCAN+rVV10 force constants in VASP, 4 runs (100 atoms): 438 to 659 s each on 16 vCPUs (AMD EPYC, Intel Xeon).", "r²SCAN+rVV10 elastic constants in VASP, 6 runs (97 to 100 atoms): 642 to 1,635 s each on 16 vCPUs (AMD EPYC, Intel Xeon).", "HSE06 levels in VASP, 4 runs (100 atoms): 145 to 380 s each on 16 vCPUs (AMD EPYC, Intel Xeon).", "r²SCAN optical spectrum in VASP, 4 runs (100 atoms): 532 to 862 s each on 16 vCPUs (AMD EPYC, Intel Xeon)."]}